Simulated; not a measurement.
{"formula": "SrLa7Cu3ZnO16", "space_group": "P1", "property": "Bader charges", "method": {"name": "r²SCAN, with Bader's analysis of the density", "program": "our DFT code", "known_error": "In our tests on over 100 crystals, our DFT code's and VASP's mean charges of an element differed by 0.01 e in the median, and by about 0.3 e at most, in perchlorates, where our DFT code's match a calculation with all the electrons."}, "notes": ["Sites are numbered by element in the order of the structure's list, and are given only where an element's atoms differ by 0.05 e or more.", "A Bader charge is not an oxidation state: in a salt it's usually smaller, and in an alloy it also counts how the atoms share the space.", "Our own script averages the atoms' charges, and gives any maximum of the density on a bond between two like atoms of a non-metal or metalloid to those atoms.", "The remaining notes are on the crystal's structure and ground state.", "r²SCAN can choose the wrong magnetic order, or give one to a crystal that really has none."], "caution": "The crystal's structure or ground state is in some doubt; see the notes after the results.", "structure": {"cell": {"a": 5.413, "b": 7.099, "c": 10.347, "alpha": 72.48, "beta": 89.83, "gamma": 89.75}, "sites": [["Sr", "1a", 0.003, -0.0001, -0.0007], ["La", "1a", 0.0092, 0.9156, 0.6412], ["La", "1a", 0.0117, 0.4245, 0.1359], ["La", "1a", 0.4909, 0.6711, 0.8898], ["La", "1a", 0.4912, 0.1742, 0.3892], ["La", "1a", 0.5165, 0.2427, 0.7559], ["La", "1a", 0.5156, 0.759, 0.2427], ["La", "1a", 0.9968, 0.5013, 0.4985], ["Cu", "1a", 0.0029, 0.9666, 0.3163], ["Cu", "1a", 0.0043, 0.4571, 0.8223], ["Cu", "1a", 0.5052, 0.2099, 0.0688], ["Zn", "1a", 0.5036, 0.7016, 0.5657], ["O", "1a", 0.0448, 0.7229, 0.9078], ["O", "1a", 0.0493, 0.2392, 0.4115], ["O", "1a", 0.248, 0.8295, 0.4364], ["O", "1a", 0.2496, 0.5629, 0.6915], ["O", "1a", 0.2589, 0.084, 0.1948], ["O", "1a", 0.2601, 0.3286, 0.9409], ["O", "1a", 0.463, 0.4908, 0.1602], ["O", "1a", 0.4649, 0.9757, 0.6596], ["O", "1a", 0.5268, 0.9368, 0.9776], ["O", "1a", 0.5355, 0.4487, 0.4791], ["O", "1a", 0.7503, 0.1054, 0.201], ["O", "1a", 0.7501, 0.3485, 0.9479], ["O", "1a", 0.7567, 0.857, 0.4455], ["O", "1a", 0.7576, 0.5912, 0.7002], ["O", "1a", 0.9531, 0.186, 0.7189], ["O", "1a", 0.9548, 0.6776, 0.2339]], "relaxed_in": "r²SCAN", "starting_structure": "a calculated one from the Alexandria database"}, "values": {"mean_charges_e": {"Sr": 1.59, "La": 2.11, "Cu": 1.19, "Zn": 1.35, "O": -1.33}, "charges_of_unlike_sites_e": {"O1": -1.41, "O2": -1.38, "O3": -1.29, "O4": -1.29, "O5": -1.24, "O6": -1.24, "O7": -1.38, "O8": -1.4, "O9": -1.4, "O10": -1.4, "O11": -1.24, "O12": -1.24, "O13": -1.29, "O14": -1.29, "O15": -1.39, "O16": -1.39}, "mean_basin_volumes_Å3": {"Sr": 16.0, "La": 18.0, "Cu": 8.2, "Zn": 7.9, "O": 12.8}}, "ground_state": {"method": "r²SCAN", "program": "our DFT code", "energy_above_hull_meV_per_atom": 25, "magnetic_order": "antiferromagnetic"}, "notes_on_the_results": {"notes": ["The remaining notes are on the crystal's structure and ground state.", "Against the structure on which the magnetic orders were first compared, the lowest one's relaxation shifts atoms by up to 0.06 Å.", "Without a U, the gap in r²SCAN of a compound with moments on an open d shell can be several times too narrow."]}, "run_times": {"this_property": ["Our DFT code, r²SCAN single point with Bader charges (56 atoms, 120 k-points, spin-polarised): 28 min on 16 vCPUs (AMD EPYC)."]}}